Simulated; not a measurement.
{"subject": "Diffusion of one Ag adatom on bare RuO₂(110)", "series": ["Adatoms on bare RuO₂(110), in which the adatom changes", "Ag adatoms on bare faces of compounds and semiconductors, in which the substrate changes"], "substrate": "The cell has Ru₃₆O₇₂ and one adatom, in 11.25 × 11.25 Å at 112°, and is 24.3 Å high. The slab was cut from the bulk crystal, with 3 trilayers. The lowest is held at the bulk's places. Its lattice constants are r²SCAN+rVV10's. This slab's lowest state is magnetic in r²SCAN+rVV10, and more weakly so in RPBE, which wasn't checked against a measurement. In rev-vdW-DF2 the slab's moments of over 0.3 μB are all parallel. The clean slab was relaxed in each semilocal method, also from one random shake, which found nothing lower by over 0.02 eV.", "method": {"rev-vdW-DF2": "Plane-wave PAW in the DFT code, with a cutoff of 510 eV (the middle of a smooth one), 3 × 3 k-points centred on Γ, Gaussian smearing of 0.15 eV extrapolated to zero, and a dipole correction. Spin is collinear, with a free moment. Each site and saddle is converged to 0.03 eV/Å on DFT's own forces, and each saddle's DFT curvature along its path is negative or nearly zero, unless a doubt says otherwise. Forces had an SCF tolerance of 1e-6 eV an atom, which is looser than the default. Each energy had the default, and the program's search for lower electronic states. In a magnetic slab that search keeps the order of the slab's moments.", "r²SCAN+rVV10": "Converged in the same way in the same cell, with a cutoff of 570 eV. Its points began at rev-vdW-DF2's, and it had no search of its own for other sites or paths.", "RPBE": "Converged in the same way in the same cell, with a cutoff of 510 eV. rev-vdW-DF2's points didn't give its barriers, so it had a search of its own, from those paths.", "search": "The learned potential PET-MAD-S v1.6.0 and then PET-OMAD-S v1.0.0, corrected to this case's 86 rev-vdW-DF2 points, proposed the structures. From 11 unlike places it found 4 sites and traced 5 paths between sites. Exchange with the surface's atoms isn't covered. Every energy here is DFT's, but which sites a saddle joins, and the stability of each point in other directions, rest on that corrected potential.", "left_out": "The energies have no zero-point or thermal part, and no spin–orbit coupling. The cell is neutral, and the surface has no defects but those named."}, "known_errors": ["Against 87 measured barriers on flat faces, mostly of metals, r²SCAN+rVV10's median error is 26% (0.08 eV), more often too high than too low, which misses our mark of 20%. Between cases that share an adatom or a substrate and differ by over 0.1 eV, it has the right order in 169 of 186 pairs, with a mean error of 47% of the mean difference. The measurements have errors too, and those of different laboratories sometimes differ severalfold. Only 9 of them aren't on metals (Ge(001), Si(001), TiO2(110), graphene), and there the median error is 31% (0.09 eV), or 26% in PBEsol.", "Against 26 measured adsorption energies of metal atoms, nearly all on metals, r²SCAN+rVV10's median error is 26% (0.53 eV; always guessing the measured median gives 15%), and it binds too strongly in 21. That misses our mark of 10%.", "A harder search from other starts, begun on another potential, was made for 19 random cases of this sort (4 slower ones, on the less symmetric faces above all, had not ended, and may do worse). It changed 1 of 18 barriers by over 0.03 eV (+0.12 eV), and 3 more had a value in only one of the searches. Rearranged structures are only met by chance, and it met one over 0.1 eV below the usual search's lowest in 4 of those cases. In one its lowest site was 0.1 eV (3%) lower.", "Thicker or wider slabs of this sort weren't tried with an adatom."], "meanings": "An adsorption energy is from the clean slab and the free atom, and is negative where the atom binds. A barrier for hopping is the highest saddle on the lowest route that was found from the adatom's lowest site to a copy of it, less that site's energy. A structure counts as rearranged, and not as a site, if an atom of the slab has left its place, or if the adatom lies over 2 Å below where it would touch the slab from above (by covalent radii).", "doubts": ["Some of these results are doubtful; see the notes after them."], "energies_eV": {"barrier for hopping, in the easiest direction": {"rev-vdW-DF2": 0.232, "r²SCAN+rVV10": 0.082, "RPBE": 0.079}, "barrier for hopping, in any other direction": {"RPBE": 0.312}, "adsorption energy": {"rev-vdW-DF2": -1.627, "r²SCAN+rVV10": -1.717, "RPBE": -1.008}}, "not_found": ["rev-vdW-DF2 has no barrier for hopping in any other direction, as it didn't converge on a saddle at the top of the path."], "agreement_between_methods": ["The barrier for hopping spans 0.153 eV among these 3 methods, or 117% of their mean size.", "The adsorption energy spans 0.709 eV among these 3 methods, or 49% of their mean size.", "They agree on the sign of each energy that more than one of them gives."], "rates_per_second": {"about": "At 25, 100, 250 and 400 °C, for crossing one copy of that saddle from the site that its barrier counts from, by transition-state theory with no tunnelling or recrossing. Every method takes rev-vdW-DF2's prefactors, which treat the adatom alone, on a held slab, as a quantum harmonic oscillator. The prefactors haven't been checked against measurements, and an error of 0.1 eV in a barrier changes a rate 49-fold at 25 °C and 5.6-fold at 400 °C.", "hopping, in the easiest direction": {"prefactor": "2.6e12, 2.6e12, 2.6e12, 2.6e12 (from vibrations of 1.2, 2.3 and 3.6 THz at the site, and 1.1 and 3.6 THz across the saddle)", "note": "The barrier is under 3 kT from 100 °C in r²SCAN+rVV10 and RPBE. The motion is then no longer by separate hops, and the rate is only a scale.", "rev-vdW-DF2": "3.1e8, 1.9e9, 1.5e10, 4.7e10", "r²SCAN+rVV10": "1.1e11, 2.0e11, 4.2e11, 6.3e11", "RPBE": "1.2e11, 2.2e11, 4.5e11, 6.6e11", "fastest_over_slowest": "3.9e2, 1.2e2, 30, 14"}, "hopping, in any other direction": {"prefactor": "2.6e12, 2.6e12, 2.6e12, 2.6e12 (assumed to be that for hopping in the easiest direction, so these rates may be tenfold off or more)", "RPBE": "1.4e7, 1.6e8, 2.6e9, 1.2e10"}}, "routes_in_rev-vdW-DF2": {"barrier for hopping, in the easiest direction": "The route runs along the [001] rows. On the corrected potential the route has 2 moves, of 2.0 and 1.9 Å, and advances by (-2.6, 1.7) Å."}, "sites_and_saddles_in_rev-vdW-DF2": {"lowest site": {"nearest_neighbours_A": "1 O at 2.18, 1 Ru at 2.79", "height_over_the_clean_slab's_outermost_atom_A": 1.26, "most_displaced_atom_of_the_slab": "O, by 0.23 Å", "adatom's_Bader_charge_e": 0.41, "adatom's_Hirshfeld_moment_muB_along_the_top_layer's": 0.0, "change_in_the_work_function_eV": -0.56, "atoms_around_the_adatom_A": "Ag 0.00 0.00 0.00; O 1.08 1.59 -1.05; Ru -0.65 -0.96 -2.54; O 1.32 -0.82 -2.44; O -1.25 0.92 -2.44; Ru 2.37 0.82 -2.37; Ru -0.12 2.50 -2.37; O -0.03 -2.82 -2.39; O -2.61 -1.07 -2.39; O 3.67 -0.07 -1.31; O -1.42 3.38 -1.31; Ru 1.93 -2.69 -2.58; Ru -3.22 0.79 -2.58"}, "saddle of the hop in the easiest direction": {"energy_over_the_lowest_site_eV": 0.232, "nearest_neighbours_A": "1 O at 2.23, 2 O at 2.64, 1 Ru at 2.96, 1 Ru at 3.45", "height_over_the_clean_slab's_outermost_atom_A": 1.38, "most_displaced_atom_of_the_slab": "O, by 0.19 Å", "adatom's_Bader_charge_e": 0.54, "adatom's_Hirshfeld_moment_muB_along_the_top_layer's": 0.01, "change_in_the_work_function_eV": -0.69, "adatom's_rough_share_of_the_motion_along_the_path": 0.96, "atoms_around_the_adatom_A": "Ag 0.00 0.00 0.00; O 0.23 -1.87 -1.19; O -2.24 -0.15 -1.37; O 0.05 0.56 -2.58; Ru -1.02 -1.09 -2.56; Ru 2.02 0.72 -2.70; Ru -0.56 2.45 -2.70; O 2.62 -1.15 -2.53; O 1.40 2.57 -2.52; Ru 1.48 -2.73 -2.46"}, "other site 1": {"energy_over_the_lowest_site_eV": 0.178, "nearest_neighbours_A": "1 O at 2.26, 1 O at 2.27, 1 Ru at 2.99", "height_over_the_clean_slab's_outermost_atom_A": 1.8, "most_displaced_atom_of_the_slab": "O, by 0.17 Å", "adatom's_Bader_charge_e": 0.59, "adatom's_Hirshfeld_moment_muB_along_the_top_layer's": 0.0, "change_in_the_work_function_eV": -0.94, "atoms_around_the_adatom_A": "Ag 0.00 0.00 0.00; O -1.18 0.79 -1.76; O 1.30 -0.89 -1.64; Ru 0.09 -0.07 -2.99; O 1.15 1.56 -3.02; O -1.03 -1.66 -3.02"}}, "in_the_other_searches": {"RPBE": {"lowest site": {"nearest_neighbours_A": "1 O at 2.22, 1 Ru at 2.95, 2 O at 3.00, 2 Ru at 3.52", "size_of_the_adatom's_moment_muB": 0.01}, "saddle of the easiest hop": {"nearest_neighbours_A": "1 O at 2.13", "size_of_the_adatom's_moment_muB": 0.0}}}, "clean_surface": {"work_function_eV": {"rev-vdW-DF2": 5.67, "r²SCAN+rVV10": 5.67, "RPBE": 5.34}, "top_layer's_d_band_centre_from_the_Fermi_level_eV": {"rev-vdW-DF2": {"Ru": -1.2}}, "largest_Hirshfeld_moment_of_an_atom_muB": {"rev-vdW-DF2": 0.47, "r²SCAN+rVV10": 1.47, "RPBE": 0.63}}, "free_atom": {"moment_muB": {"rev-vdW-DF2": 1.0, "r²SCAN+rVV10": 1.0, "RPBE": 1.0}}, "notes_on_the_results": {"doubts": ["The search in RPBE ended with a site or path that DFT hadn't converged and that might change a barrier.", "The separate search in RPBE gave a lower barrier for hopping in the easiest direction. Its saddle isn't quite rev-vdW-DF2's, so the difference may be a missed path's, and not the functional's."]}, "run_times": ["r²SCAN+rVV10 relaxation of a clean slab (108 atoms): 1,003 s on 16 vCPUs (AMD EPYC).", "rev-vdW-DF2 relaxation of a clean slab, 2 runs (108 atoms): 111 to 1,212 s each on 16 vCPUs (AMD EPYC).", "search for sites and paths on the learned potential PET-MAD-S v1.6.0 (109 atoms): 236 s on 8 vCPUs (AMD EPYC).", "rev-vdW-DF2 single points that steer the search in the DFT code, 9 runs (109 atoms): 169 to 462 s each on 16 vCPUs (AMD EPYC, AMD EPYC 9755).", "search for sites and paths on the learned potential PET-OMAD-S v1.0.0, corrected to the DFT points so far, 18 runs (109 atoms): 337 to 2,420 s each on 8 vCPUs (AMD EPYC, Intel Xeon).", "rev-vdW-DF2 points that settle a minimum, and its search for lower states, in the DFT code, 3 runs (109 atoms): 910 to 3,103 s each on 16 vCPUs (Intel Xeon).", "rev-vdW-DF2 points that settle a saddle, and its search for lower states, in the DFT code, 8 runs (109 atoms): 487 to 3,088 s each on 16 vCPUs (AMD EPYC, Intel Xeon).", "rev-vdW-DF2 single point of a clean slab, with the search for lower states, in the DFT code (108 atoms): 572 s on 16 vCPUs (AMD EPYC).", "rev-vdW-DF2 states of a free atom in the DFT code (1 atoms): 23 s on 8 vCPUs (AMD EPYC).", "rev-vdW-DF2 single points for the adatom's vibrations in the DFT code, 2 runs (109 atoms): 955 to 973 s each on 16 vCPUs (Intel Xeon).", "r²SCAN+rVV10 single point of a clean slab, with the search for lower states, in the DFT code (108 atoms): 760 s on 16 vCPUs (AMD EPYC).", "r²SCAN+rVV10 states of a free atom in the DFT code (1 atoms): 38 s on 8 vCPUs (AMD EPYC).", "r²SCAN+rVV10 points that settle a minimum, and its search for lower states, in the DFT code, 2 runs (109 atoms): 575 to 2,207 s each on 32 vCPUs (AMD EPYC, Intel Xeon).", "r²SCAN+rVV10 points that settle a saddle, and its search for lower states, in the DFT code (109 atoms): 1,101 s on 32 vCPUs (AMD EPYC).", "RPBE relaxation of a clean slab, 2 runs (108 atoms): 69 to 677 s each on 16 vCPUs (AMD EPYC, Intel Xeon).", "RPBE single point of a clean slab, with the search for lower states, in the DFT code (108 atoms): 372 s on 16 vCPUs (AMD EPYC).", "RPBE states of a free atom in the DFT code (1 atoms): 11 s on 8 vCPUs (AMD EPYC).", "RPBE points that settle a minimum, and its search for lower states, in the DFT code, 2 runs (109 atoms): 841 to 1,343 s each on 16 vCPUs (AMD EPYC, Intel Xeon).", "RPBE points that settle a saddle, and its search for lower states, in the DFT code (109 atoms): 1,217 s on 16 vCPUs (Intel Xeon).", "RPBE single points that steer the search in the DFT code, 7 runs (109 atoms): 13 to 43 s each on one H100.", "RPBE points that settle a minimum, and its search for lower states, in the DFT code, 2 runs (109 atoms): 67 to 82 s each on one H100.", "RPBE points that settle a saddle, and its search for lower states, in the DFT code, 15 runs (109 atoms): 48 to 301 s each on one H100."]}